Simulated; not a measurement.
{"formula": "In3AlSb4", "space_group": "P-43m", "property": "Pockels effect", "method": {"name": "r²SCAN perturbation theory for χ⁽²⁾, the Raman tensors and the Born charges, and r²SCAN+rVV10 finite displacements for the vibrations at Γ, in a clamped cell at 0 K and at low optical frequency", "program": "The DFT code, with our own scripts for combining those by Veithen, Gonze and Ghosez's formula", "known_error": "The error of these figures isn't known, since our tests against measurement counted no such run."}, "notes": ["A direction in square brackets is a lattice vector's.", "If spin–orbit coupling, which this response leaves out, makes the real gap narrower than r²SCAN's is without it, the electrons' response is probably larger, and if it closes or inverts the gap these values don't hold.", "The remaining notes are on the crystal's structure and ground state.", "Without spin–orbit coupling, a narrow gap in r²SCAN+rVV10 of a compound of Sb, Te, Hg or Tl can be too wide as well as too narrow.", "With spin–orbit coupling a gap in r²SCAN+rVV10 is usually too narrow, so it needn't be nearer the real one than the gap without."], "caution": "Some of these results are doubtful; see the notes after them.", "structure": {"cell": {"a": 6.427}, "sites": [["In", "3c", 0, 0.5, 0.5], ["Al", "1a", 0, 0, 0], ["Sb", "4e", 0.2415, 0.2415, 0.2415]], "relaxed_in": "r²SCAN+rVV10", "starting_structure": "an ordered model of a disordered alloy, made by putting other elements into a structure from the Materials Project or the Crystallography Open Database and relaxing it with the learned potential PET-OMat"}, "values": {"largest_r_pm_per_V": null, "largest_n3r_pm_per_V": null, "largest_n3r_over_the_permittivity_along_the_field_pm_per_V": null}, "ground_state": {"method": "r²SCAN+rVV10", "program": "dft", "energy_above_hull_meV_per_atom": 6, "magnetic_order": "none"}, "notes_on_the_results": {"notes": ["This run failed a check, so its figures are only in these notes, as calculated, and aren't given as values. In r²SCAN+rVV10 the least direct gap is only 0.59 eV, which is too small for us to rely on a response of third order.", "The electrons' response keeps r²SCAN's own gap, which is about 0.6 eV on its k-mesh, though a mesh can miss the band edges. The cell is clamped, as above its acoustic resonances, so the part that a piezoelectric strain adds is left out.", "r in pm/V, with its electrons' and its ions' parts in brackets, and x, y and z along a, b and c: r₄₁ = −4.48 (−5.49, +1.01), and symmetry gives the rest.", "The largest coefficient for any polarisation of the light and direction of the field is 5.17 pm/V, for light polarised along [111] and a field along [111]. The clamped permittivity along that field is 15.2.", "Of that coefficient, taken as positive, the electrons give +6.34 pm/V and the ions −1.16. The ions' largest parts come from the vibrations at 176 cm⁻¹ (−1.11 pm/V, with its kinetic energy 50% on In and 49% on Sb), 296 cm⁻¹ (−0.33 pm/V, with 87% on Al and 12% on Sb) and 51 cm⁻¹ (+0.32 pm/V, with 57% on Sb and 35% on In).", "The electrons' refractive index n at low frequency is 3.652. A field E changes the refractive index n by −n³rE/2.", "The product n³r reaches 252 pm/V, for about the same light and field as r.", "The ratio of n³r to the clamped permittivity along the field reaches 16.6 pm/V, for about the same light and field as r.", "The remaining notes are on the crystal's structure and ground state.", "Another structure of this formula, one built by analogy with a form of In₃GaSb₄, in space group I-42m, lies 5 meV per atom below the crystal."]}, "run_times": {"this_property": ["r²SCAN DFPT Raman tensors and χ⁽²⁾ with their ground state (8 atoms, 4×4×4 k-mesh, 9×9×9 k-mesh for the density and further k-points of its own for the field's response): 4.0 min on 16 vCPUs (AMD EPYC).", "r²SCAN+rVV10 finite-difference Γ-point phonons with their ground state (8 atoms, 128 k-points): 30 s on 16 vCPUs (AMD EPYC).", "r²SCAN DFPT permittivity and Born charges with their ground state (8 atoms, 128 k-points, 128-point k-mesh for the density and further k-points of its own for the field's response): 32 s on 16 vCPUs (AMD EPYC).", "Together these used 81 vCPU-minutes."]}}